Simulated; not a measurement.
{"formula": "Rb4YAc3S8", "space_group": "R-3m", "property": "electric field gradients and quadrupole couplings", "method": {"name": "r²SCAN+rVV10", "program": "dft", "known_error": "In our tests on 74 crystals, 83 quadrupole couplings of various elements lay typically 10% from the measured ones, and within 25% four times in five, though small ones can be far off."}, "notes": ["The gradients are for atoms at rest. Vzz is the tensor's principal value of largest size. A coupling is the size of eQVzz/h, for the isotope's tabulated quadrupole moment Q (Stone, IAEA, INDC(NDS)-0833, 2021). A site's number counts its element's sites in the structure's order.", "We haven't compared a gradient at Ac with measurement, so the known error doesn't cover it.", "The values leave out spin–orbit coupling.", "The remaining notes are on the crystal's structure and ground state.", "The gap in r²SCAN+rVV10 is typically 20 to 30% too narrow, by our tests."], "structure": {"cell": {"a": 8.683, "c": 22.897}, "sites": [["Rb", "3a", 0, 0, 0], ["Rb", "9e", 0.5, 0, 0], ["Y", "3b", 0, 0, 0.5], ["Ac", "9d", 0.5, 0, 0.5], ["S", "6c", 0, 0, 0.2367], ["S", "18h", 0.1579, 0.8421, 0.567]], "relaxed_in": "r²SCAN+rVV10", "starting_structure": "a calculated one from the Alexandria database"}, "values": {"sites": {"Rb1": {"Vzz_1e21_V_per_m2": -2.76, "asymmetry": 0.0, "Vzz_axis": "along c", "isotope": "87Rb", "quadrupole_coupling_size_MHz": 8.91, "highest_NQR_line_MHz": 4.45}, "Rb2": {"Vzz_1e21_V_per_m2": -4.62, "asymmetry": 0.33, "Vzz_axis": "at 44° to its shortest bond (to S)", "isotope": "87Rb", "quadrupole_coupling_size_MHz": 14.9, "highest_NQR_line_MHz": 7.59}, "Y": {"Vzz_1e21_V_per_m2": 1.89, "asymmetry": 0.0}, "Ac": {"Vzz_1e21_V_per_m2": 17.7, "asymmetry": 0.36}, "S1": {"Vzz_1e21_V_per_m2": 0.93, "asymmetry": 0.0, "isotope": "33S", "quadrupole_coupling_size_MHz": 1.55, "highest_NQR_line_MHz": 0.777}, "S2": {"Vzz_1e21_V_per_m2": 2.26, "asymmetry": 0.25, "isotope": "33S", "quadrupole_coupling_size_MHz": 3.79, "highest_NQR_line_MHz": 1.92}}}, "ground_state": {"method": "r²SCAN+rVV10", "program": "dft", "energy_above_hull_meV_per_atom": 19, "magnetic_order": "none"}, "run_times": {"this_property": ["r²SCAN+rVV10 single point with electric field gradients (16 atoms, 108 k-points): 15 s on 16 vCPUs (Intel Xeon)."]}}